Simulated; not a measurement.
{"material": "In₀.₄₃₇₅Al₀.₀₆₂₅Ga₀.₅P/Ge on Ge(110)", "family": "junctions between semiconductors of different families", "design": {"substrate": "Ge", "face": "110", "first": "In0.4375Al0.0625Ga0.5P", "second": "Ge"}, "junction": "In₀.₄₃₇₅Al₀.₀₆₂₅Ga₀.₅P/Ge on Ge(110)", "substrate": "Ge", "face": "110", "method": "VASP. Each layer is strained to the substrate's lattice and relaxed in r²SCAN+rVV10. Its band edges are HSE06's, plus the shift that spin–orbit coupling gives the valence edge in r²SCAN. A superlattice of the two, relaxed in r²SCAN, lines them up. An alloy's conduction edge is the centre of its lowest unfolded valley. Its valence edge comes from the centre of its cell's three top levels, split again by the standard three-band formula, with its parents' calculated splitting under this strain and the cell's own strength of spin–orbit coupling.", "check_against_measurements": {"summary": "Against 14 measured junctions between families, the barrier for holes missed by 0.38 eV on average and by up to 0.75. Ten have germanium or its tin alloy as one side, six of them from one laboratory, and all ten steps came out too large in size. Only two join a III–V to a II–VI, and both came out about 0.2 eV too small. The other two, with silicon and copper chloride, came out 0.6 eV too small, and silicon-rich layers were left out of these rules after that was seen. Ten were measured on (001), where the offset depends on the interface's make-up, and all were calculated on (110). Barriers for electrons missed by 0.34 on average, their changes were no better than predicting none, and the gaps weren't scored.", "properties": {"barrier for holes": {"bar": "missed, with values 0.38 eV off on average against a bar of 0.34, though its error in a change is 0.17 where predicting no change has 0.49", "least_change_taken_as_resolved": "0.65 eV"}}, "failed": {"barrier for electrons": "an error in a change of 0.34 eV, against a bar of 0.17 and 0.33 for predicting no change"}}, "limits": "The atoms are at rest and the interfaces abrupt. Each layer is taken as coherent and uniform, whether or not it could be grown so. This method's gaps are mostly too small, by up to about 0.3 eV in cubic III–V compounds, 0.5 in cubic II–VI ones and 0.9 in ZnO, so it can close a narrow gap that is really open. Real interfaces between families mix and dope each other, which is left out. Against the centre of the top levels in cells of 256 atoms, in r²SCAN without spin–orbit coupling, an alloy's valence edge was mostly within 0.04 eV, but up to 0.12 too low in alloys of very unlike anions, whose highest, partly localised level lay up to 0.18 above it. The small cell also mixes the valleys, so the conduction edge can lie 0.3 eV above the cell's lowest level, and is then uncertain by about 0.1.", "definition": "A barrier is the step in energy that a carrier meets in passing from the first layer into the second, as the mean of the superlattice's two interfaces. For electrons it is the second layer's conduction edge less the first's, and for holes the first layer's valence edge less the second's.", "barriers_eV": {"HSE06": {"electrons": -0.307, "holes": -0.952}, "HSE06 with spin–orbit coupling": {"electrons": -0.307, "holes": -1.027}}, "alignment_as_calculated": "of type I, with both carriers in the second layer, though its smaller barrier is near enough to zero for the method's error to change the type", "first_layer": {"material": "In0.4375Al0.0625Ga0.5P", "cell": "one special quasirandom structure of 32 atoms", "unstrained_a_by_Vegards_law_A": 5.634, "mean_strain_in_plane_percent": 0.28, "strain_along_growth_axis_percent": -0.21, "mean_tensile_stress_in_plane_GPa": 0.6, "mean_bond_lengths_A": {"Al–P": 2.393, "Ga–P": 2.378, "In–P": 2.53}, "band_gap_eV": {"HSE06": 2.07, "HSE06 with spin–orbit coupling": 2.05}, "HSE06_valleys_above_conduction_edge_eV": {"Γ": [0.0], "X": [0.22, 0.22, 0.13], "Δ": [0.25, 0.25, 0.16], "L": [0.21, 0.22, 0.26, 0.28]}, "splitting_of_top_two_valence_bands_from_its_parents_under_this_strain_eV": 0.022, "small_cells_own_highest_level_above_the_valence_edge_eV": 0.016, "structure_before_relaxing": {"cell_A": [[7.99, 0.0, 0.0], [0.0, 11.3, 0.0], [0.0, 0.0, 7.954]], "symbols": ["In", "P", "In", "P", "Al", "P", "In", "P", "In", "P", "Ga", "P", "Ga", "P", "In", "P", "In", "P", "Ga", "P", "Ga", "P", "In", "P", "Ga", "P", "Ga", "P", "Ga", "P", "Ga", "P"], "positions_A": [[0.0, 0.0, 0.994], [0.0, 1.412, 2.983], [1.998, 2.825, 2.983], [1.998, 4.238, 0.994], [0.0, 0.0, 4.971], [0.0, 1.412, 6.96], [1.998, 2.825, 6.96], [1.998, 4.238, 4.971], [0.0, 5.65, 0.994], [0.0, 7.062, 2.983], [1.998, 8.475, 2.983], [1.998, 9.888, 0.994], [0.0, 5.65, 4.971], [0.0, 7.062, 6.96], [1.998, 8.475, 6.96], [1.998, 9.888, 4.971], [3.995, 0.0, 0.994], [3.995, 1.412, 2.983], [5.993, 2.825, 2.983], [5.993, 4.238, 0.994], [3.995, 0.0, 4.971], [3.995, 1.412, 6.96], [5.993, 2.825, 6.96], [5.993, 4.238, 4.971], [3.995, 5.65, 0.994], [3.995, 7.062, 2.983], [5.993, 8.475, 2.983], [5.993, 9.888, 0.994], [3.995, 5.65, 4.971], [3.995, 7.062, 6.96], [5.993, 8.475, 6.96], [5.993, 9.888, 4.971]]}, "structure_after_relaxing": {"cell_A": [[7.99, 0.0, 0.0], [0.0, 11.3, 0.0], [0.0, 0.0, 7.951]], "symbols": ["In", "P", "In", "P", "Al", "P", "In", "P", "In", "P", "Ga", "P", "Ga", "P", "In", "P", "In", "P", "Ga", "P", "Ga", "P", "In", "P", "Ga", "P", "Ga", "P", "Ga", "P", "Ga", "P"], "positions_A": [[-0.039, -0.054, 1.032], [-0.112, 1.444, 3.081], [2.011, 2.854, 3.032], [2.1, 4.333, 0.991], [-0.034, -0.041, 4.933], [0.001, 1.322, 6.861], [2.014, 2.851, 6.902], [1.99, 4.468, 4.967], [-0.032, 5.698, 1.029], [0.001, 7.172, 3.088], [2.017, 8.455, 3.034], [1.996, 9.772, 1.099], [-0.038, 5.715, 4.934], [-0.106, 7.065, 6.851], [2.019, 8.446, 6.899], [2.008, 9.974, 4.856], [4.032, -0.06, 1.033], [4.101, 1.417, 3.092], [5.972, 2.854, 3.036], [5.899, 4.215, 1.101], [4.03, -0.052, 4.934], [3.994, 1.296, 6.853], [5.976, 2.846, 6.909], [5.992, 4.35, 4.865], [4.036, 5.689, 1.032], [3.999, 7.087, 3.0], [5.978, 8.445, 3.026], [5.993, 9.662, 0.988], [4.027, 5.703, 4.941], [4.104, 6.981, 6.949], [5.974, 8.433, 6.902], [5.98, 9.86, 4.963]]}}, "second_layer": {"material": "Ge", "cell": "four atoms", "unstrained_a_by_Vegards_law_A": 5.65, "mean_strain_in_plane_percent": 0.0, "strain_along_growth_axis_percent": -0.0, "mean_tensile_stress_in_plane_GPa": -0.1, "mean_bond_lengths_A": {"Ge–Ge": 2.447}, "band_gap_eV": {"HSE06": 0.812, "HSE06 with spin–orbit coupling": 0.716}, "HSE06_valleys_above_conduction_edge_eV": {"L": [-0.0, -0.0, 0.0, 0.0], "Γ": [0.09], "Δ": [0.24, 0.24, 0.24], "X": [0.44, 0.44, 0.44]}, "r2SCAN_splitting_of_top_two_valence_bands_eV": 0.0, "structure_before_relaxing": {"cell_A": [[3.995, 0.0, 0.0], [0.0, 5.65, 0.0], [0.0, 0.0, 3.995]], "symbols": ["Ge", "Ge", "Ge", "Ge"], "positions_A": [[0.0, 0.0, 0.999], [0.0, 1.412, 2.996], [1.998, 2.825, 2.996], [1.998, 4.238, 0.999]]}, "structure_after_relaxing": {"cell_A": [[3.995, 0.0, 0.0], [0.0, 5.65, 0.0], [0.0, 0.0, 3.995]], "symbols": ["Ge", "Ge", "Ge", "Ge"], "positions_A": [[0.0, 0.0, 0.999], [0.0, 1.412, 2.996], [1.998, 2.825, 2.996], [1.998, 4.238, 0.999]]}}, "superlattice_before_relaxing": {"cell_A": [[7.99, 0.0, 0.0], [0.0, 11.3, 0.0], [0.0, 0.0, 31.882]], "symbols": ["In", "P", "In", "P", "Al", "P", "In", "P", "In", "P", "Ga", "P", "Ga", "P", "In", "P", "In", "P", "Ga", "P", "Ga", "P", "In", "P", "Ga", "P", "Ga", "P", "Ga", "P", "Ga", "P", "In", "P", "In", "P", "Al", "P", "In", "P", "In", "P", "Ga", "P", "Ga", "P", "In", "P", "In", "P", "Ga", "P", "Ga", "P", "In", "P", "Ga", "P", "Ga", "P", "Ga", "P", "Ga", "P", "Ge", "Ge", "Ge", "Ge", "Ge", "Ge", "Ge", "Ge", "Ge", "Ge", "Ge", "Ge", "Ge", "Ge", "Ge", "Ge", "Ge", "Ge", "Ge", "Ge", "Ge", "Ge", "Ge", "Ge", "Ge", "Ge", "Ge", "Ge", "Ge", "Ge", "Ge", "Ge", "Ge", "Ge", "Ge", "Ge", "Ge", "Ge", "Ge", "Ge", "Ge", "Ge", "Ge", "Ge", "Ge", "Ge", "Ge", "Ge", "Ge", "Ge", "Ge", "Ge", "Ge", "Ge", "Ge", "Ge", "Ge", "Ge", "Ge", "Ge", "Ge", "Ge", "Ge", "Ge"], "positions_A": [[7.952, 11.246, 1.032], [7.878, 1.444, 3.081], [2.011, 2.854, 3.032], [2.1, 4.333, 0.991], [7.956, 11.259, 4.933], [0.001, 1.322, 6.861], [2.014, 2.851, 6.902], [1.99, 4.468, 4.967], [7.959, 5.698, 1.029], [0.001, 7.172, 3.088], [2.017, 8.455, 3.034], [1.996, 9.772, 1.099], [7.952, 5.715, 4.934], [7.884, 7.065, 6.851], [2.019, 8.446, 6.899], [2.008, 9.974, 4.856], [4.032, 11.24, 1.033], [4.101, 1.417, 3.092], [5.972, 2.854, 3.036], [5.899, 4.215, 1.101], [4.03, 11.248, 4.934], [3.994, 1.296, 6.853], [5.976, 2.846, 6.909], [5.992, 4.35, 4.865], [4.036, 5.689, 1.032], [3.999, 7.087, 3.0], [5.978, 8.445, 3.026], [5.993, 9.662, 0.988], [4.027, 5.703, 4.941], [4.104, 6.981, 6.949], [5.974, 8.433, 6.902], [5.98, 9.86, 4.963], [7.952, 11.246, 8.982], [7.878, 1.444, 11.031], [2.011, 2.854, 10.983], [2.1, 4.333, 8.942], [7.956, 11.259, 12.884], [0.001, 1.322, 14.811], [2.014, 2.851, 14.853], [1.99, 4.468, 12.918], [7.959, 5.698, 8.979], [0.001, 7.172, 11.039], [2.017, 8.455, 10.985], [1.996, 9.772, 9.05], [7.952, 5.715, 12.884], [7.884, 7.065, 14.801], [2.019, 8.446, 14.849], [2.008, 9.974, 12.806], [4.032, 11.24, 8.984], [4.101, 1.417, 11.042], [5.972, 2.854, 10.987], [5.899, 4.215, 9.052], [4.03, 11.248, 12.885], [3.994, 1.296, 14.804], [5.976, 2.846, 14.86], [5.992, 4.35, 12.816], [4.036, 5.689, 8.982], [3.999, 7.087, 10.951], [5.978, 8.445, 10.976], [5.993, 9.662, 8.939], [4.027, 5.703, 12.892], [4.104, 6.981, 14.9], [5.974, 8.433, 14.853], [5.98, 9.86, 12.913], [7.99, 0.0, 16.9], [7.99, 1.412, 18.898], [1.998, 2.825, 18.898], [1.998, 4.238, 16.9], [7.99, 0.0, 20.895], [7.99, 1.412, 22.893], [1.998, 2.825, 22.893], [1.998, 4.238, 20.895], [7.99, 0.0, 24.89], [7.99, 1.412, 26.888], [1.998, 2.825, 26.888], [1.998, 4.238, 24.89], [7.99, 0.0, 28.886], [7.99, 1.412, 30.883], [1.998, 2.825, 30.883], [1.998, 4.238, 28.886], [7.99, 5.65, 16.9], [7.99, 7.062, 18.898], [1.998, 8.475, 18.898], [1.998, 9.888, 16.9], [7.99, 5.65, 20.895], [7.99, 7.062, 22.893], [1.998, 8.475, 22.893], [1.998, 9.888, 20.895], [7.99, 5.65, 24.89], [7.99, 7.062, 26.888], [1.998, 8.475, 26.888], [1.998, 9.888, 24.89], [7.99, 5.65, 28.886], [7.99, 7.062, 30.883], [1.998, 8.475, 30.883], [1.998, 9.888, 28.886], [3.995, 0.0, 16.9], [3.995, 1.412, 18.898], [5.993, 2.825, 18.898], [5.993, 4.238, 16.9], [3.995, 0.0, 20.895], [3.995, 1.412, 22.893], [5.993, 2.825, 22.893], [5.993, 4.238, 20.895], [3.995, 0.0, 24.89], [3.995, 1.412, 26.888], [5.993, 2.825, 26.888], [5.993, 4.238, 24.89], [3.995, 0.0, 28.886], [3.995, 1.412, 30.883], [5.993, 2.825, 30.883], [5.993, 4.238, 28.886], [3.995, 5.65, 16.9], [3.995, 7.062, 18.898], [5.993, 8.475, 18.898], [5.993, 9.888, 16.9], [3.995, 5.65, 20.895], [3.995, 7.062, 22.893], [5.993, 8.475, 22.893], [5.993, 9.888, 20.895], [3.995, 5.65, 24.89], [3.995, 7.062, 26.888], [5.993, 8.475, 26.888], [5.993, 9.888, 24.89], [3.995, 5.65, 28.886], [3.995, 7.062, 30.883], [5.993, 8.475, 30.883], [5.993, 9.888, 28.886]]}, "superlattice_after_relaxing": {"cell_A": [[7.99, 0.0, 0.0], [0.0, 11.3, 0.0], [0.0, 0.0, 31.882]], "symbols": ["In", "P", "In", "P", "Al", "P", "In", "P", "In", "P", "Ga", "P", "Ga", "P", "In", "P", "In", "P", "Ga", "P", "Ga", "P", "In", "P", "Ga", "P", "Ga", "P", "Ga", "P", "Ga", "P", "In", "P", "In", "P", "Al", "P", "In", "P", "In", "P", "Ga", "P", "Ga", "P", "In", "P", "In", "P", "Ga", "P", "Ga", "P", "In", "P", "Ga", "P", "Ga", "P", "Ga", "P", "Ga", "P", "Ge", "Ge", "Ge", "Ge", "Ge", "Ge", "Ge", "Ge", "Ge", "Ge", "Ge", "Ge", "Ge", "Ge", "Ge", "Ge", "Ge", "Ge", "Ge", "Ge", "Ge", "Ge", "Ge", "Ge", "Ge", "Ge", "Ge", "Ge", "Ge", "Ge", "Ge", "Ge", "Ge", "Ge", "Ge", "Ge", "Ge", "Ge", "Ge", "Ge", "Ge", "Ge", "Ge", "Ge", "Ge", "Ge", "Ge", "Ge", "Ge", "Ge", "Ge", "Ge", "Ge", "Ge", "Ge", "Ge", "Ge", "Ge", "Ge", "Ge", "Ge", "Ge", "Ge", "Ge"], "positions_A": [[7.975, 11.211, 1.031], [7.879, 1.316, 3.138], [2.009, 2.708, 3.017], [2.092, 4.183, 0.95], [7.958, 11.123, 4.964], [0.004, 1.189, 6.885], [2.017, 2.722, 6.885], [1.993, 4.341, 4.944], [7.969, 5.6, 1.02], [0.001, 7.035, 3.109], [2.014, 8.318, 3.003], [1.997, 9.666, 1.054], [7.954, 5.589, 4.956], [7.886, 6.932, 6.878], [2.019, 8.319, 6.879], [2.008, 9.843, 4.828], [4.012, 11.206, 1.019], [4.098, 1.287, 3.139], [5.971, 2.715, 3.014], [5.901, 4.102, 1.064], [4.033, 11.11, 4.964], [3.995, 1.162, 6.88], [5.978, 2.715, 6.886], [5.991, 4.227, 4.84], [4.017, 5.586, 1.045], [3.996, 6.952, 3.028], [5.978, 8.309, 3.042], [5.995, 9.641, 1.065], [4.026, 5.582, 4.961], [4.104, 6.855, 6.962], [5.977, 8.302, 6.91], [5.984, 9.725, 4.976], [7.956, 11.123, 9.01], [7.88, 1.328, 11.059], [2.015, 2.731, 10.982], [2.104, 4.197, 8.932], [7.961, 11.108, 12.881], [0.0, 1.165, 14.828], [1.994, 2.738, 14.892], [1.995, 4.333, 12.925], [7.964, 5.562, 9.007], [0.004, 7.036, 11.073], [2.019, 8.318, 10.959], [1.997, 9.642, 9.032], [7.955, 5.58, 12.931], [7.891, 6.954, 14.87], [1.995, 8.415, 14.859], [2.007, 9.845, 12.757], [4.032, 11.117, 9.018], [4.105, 1.294, 11.085], [5.973, 2.734, 10.974], [5.901, 4.081, 9.032], [4.035, 11.1, 12.918], [3.996, 1.18, 14.844], [5.996, 2.739, 14.862], [5.993, 4.221, 12.8], [4.038, 5.556, 8.983], [4.001, 6.953, 10.942], [5.98, 8.308, 10.955], [5.996, 9.539, 8.937], [4.027, 5.575, 12.883], [4.09, 6.957, 14.834], [5.991, 8.393, 14.862], [5.992, 9.722, 12.87], [7.968, 0.038, 16.889], [7.98, 1.551, 18.842], [1.996, 2.969, 18.907], [1.995, 4.358, 16.91], [7.99, 0.139, 20.858], [7.988, 1.547, 22.869], [1.996, 2.958, 22.91], [1.994, 4.357, 20.913], [7.988, 0.129, 24.866], [7.991, 1.528, 26.871], [1.994, 2.95, 26.891], [1.995, 4.375, 24.902], [7.994, 0.146, 28.891], [7.994, 1.545, 30.892], [2.02, 2.937, 30.846], [2.0, 4.383, 28.874], [7.97, 5.749, 16.895], [7.985, 7.206, 18.871], [1.995, 8.61, 18.935], [1.996, 9.972, 16.932], [7.99, 5.775, 20.863], [7.988, 7.195, 22.859], [1.996, 8.607, 22.914], [1.996, 10.022, 20.921], [7.987, 5.789, 24.86], [7.989, 7.202, 26.852], [1.995, 8.616, 26.923], [1.997, 10.019, 24.912], [7.991, 5.787, 28.833], [7.986, 7.152, 30.834], [2.021, 8.509, 30.895], [2.007, 10.023, 28.942], [4.012, 0.04, 16.893], [3.999, 1.551, 18.845], [5.989, 2.967, 18.931], [5.991, 4.324, 16.921], [3.99, 0.139, 20.856], [3.994, 1.547, 22.863], [5.99, 2.96, 22.918], [5.99, 4.368, 20.924], [3.995, 0.13, 24.857], [3.995, 1.542, 26.848], [5.996, 2.948, 26.915], [5.993, 4.371, 24.917], [3.994, 0.145, 28.845], [3.995, 1.506, 30.853], [5.974, 2.931, 30.893], [5.992, 4.383, 28.908], [4.011, 5.75, 16.874], [3.995, 7.203, 18.863], [5.989, 8.612, 18.897], [5.989, 9.892, 16.823], [3.99, 5.774, 20.865], [3.993, 7.192, 22.871], [5.99, 8.609, 22.89], [5.99, 10.028, 20.89], [3.996, 5.79, 24.886], [3.996, 7.207, 26.887], [5.995, 8.618, 26.917], [5.991, 10.017, 24.899], [3.996, 5.788, 28.877], [4.008, 7.067, 30.954], [5.976, 8.516, 30.883], [5.986, 10.034, 28.934]]}, "run_times": ["r²SCAN+rVV10 relaxation of a strained layer in VASP, 2 runs (4 to 32 atoms): 65 to 1,905 s each on 16 vCPUs (Intel Xeon).", "r²SCAN and HSE06 levels of a strained layer in VASP, 2 runs (4 to 32 atoms): 246 to 1,425 s each on 16 vCPUs (Intel Xeon).", "r²SCAN levels of a strained layer, without and with spin–orbit coupling, in VASP, 2 runs (4 to 32 atoms): 62 to 806 s each on 16 vCPUs (AMD EPYC, Intel Xeon).", "r²SCAN relaxation of the superlattice in VASP (128 atoms): 2,651 s on 60 vCPUs (AMD EPYC)."]}